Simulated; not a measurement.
{"formula": "Rb4SnO4", "space_group": "P-1", "property": "electric field gradients and quadrupole couplings", "method": {"name": "r²SCAN", "program": "dft", "known_error": "In our tests on 74 crystals, 83 quadrupole couplings of various elements lay typically 10% from the measured ones, and within 25% four times in five, though small ones can be far off."}, "notes": ["The gradients are for atoms at rest. Vzz is the tensor's principal value of largest size. A coupling is the size of eQVzz/h, for the isotope's tabulated quadrupole moment Q (Stone, IAEA, INDC(NDS)-0833, 2021). A site's number counts its element's sites in the structure's order.", "Spin–orbit coupling is left out, which can move the gradients at and beside Sn. In our tests it moved some heavy elements' by next to nothing, and Bi's in Bi₂Se₃ by over half.", "The remaining notes are on the crystal's structure and ground state.", "The gap in r²SCAN is typically 20 to 30% too narrow, by our tests."], "structure": {"cell": {"a": 6.787, "b": 6.816, "c": 10.127, "alpha": 71.57, "beta": 79.09, "gamma": 66.5}, "sites": [["Rb", "2i", 0.2139, 0.4658, 0.1217], ["Rb", "2i", 0.2371, 0.2633, 0.5318], ["Rb", "2i", 0.2572, 0.9114, 0.3374], ["Rb", "2i", 0.278, 0.0065, 0.9426], ["Sn", "2i", 0.2747, 0.6564, 0.7475], ["O", "2i", 0.039, 0.7999, 0.8745], ["O", "2i", 0.1266, 0.6632, 0.5957], ["O", "2i", 0.4497, 0.3529, 0.8505], ["O", "2i", 0.4613, 0.8348, 0.6881]], "relaxed_in": "r²SCAN", "starting_structure": "a measured one from the Crystallography Open Database"}, "values": {"sites": {"Rb1": {"Vzz_1e21_V_per_m2": 8.9, "asymmetry": 0.63, "Vzz_axis": "at 80° to its shortest bond (to O)", "isotope": "87Rb", "quadrupole_coupling_size_MHz": 28.7, "highest_NQR_line_MHz": 15.3}, "Rb2": {"Vzz_1e21_V_per_m2": -6.08, "asymmetry": 0.65, "Vzz_axis": "at 21° to its shortest bond (to O)", "isotope": "87Rb", "quadrupole_coupling_size_MHz": 19.6, "highest_NQR_line_MHz": 10.5}, "Rb3": {"Vzz_1e21_V_per_m2": 5.19, "asymmetry": 0.47, "Vzz_axis": "at 77° to its shortest bond (to O)", "isotope": "87Rb", "quadrupole_coupling_size_MHz": 16.7, "highest_NQR_line_MHz": 8.67}, "Rb4": {"Vzz_1e21_V_per_m2": 6.4, "asymmetry": 0.58, "Vzz_axis": "at 75° to its shortest bond (to O)", "isotope": "87Rb", "quadrupole_coupling_size_MHz": 20.7, "highest_NQR_line_MHz": 10.9}, "Sn": {"Vzz_1e21_V_per_m2": -3.39, "asymmetry": 0.73}, "O1": {"Vzz_1e21_V_per_m2": 8.17, "asymmetry": 0.16, "isotope": "17O", "quadrupole_coupling_size_MHz": 5.06, "highest_NQR_line_MHz": 1.51}, "O2": {"Vzz_1e21_V_per_m2": 8.42, "asymmetry": 0.11, "isotope": "17O", "quadrupole_coupling_size_MHz": 5.21, "highest_NQR_line_MHz": 1.56}, "O3": {"Vzz_1e21_V_per_m2": 8.47, "asymmetry": 0.07, "isotope": "17O", "quadrupole_coupling_size_MHz": 5.25, "highest_NQR_line_MHz": 1.57}, "O4": {"Vzz_1e21_V_per_m2": 8.82, "asymmetry": 0.11, "isotope": "17O", "quadrupole_coupling_size_MHz": 5.46, "highest_NQR_line_MHz": 1.63}}}, "ground_state": {"method": "r²SCAN", "program": "dft", "energy_above_hull_meV_per_atom": 0, "magnetic_order": "none"}, "run_times": {"this_property": ["r²SCAN single point with electric field gradients (18 atoms, 120 k-points): 12 s on 16 vCPUs (AMD EPYC)."]}}